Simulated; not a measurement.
{"formula": "Rb2TiOs3O12", "space_group": "C2", "property": "effective masses", "method": {"name": "r²SCAN without spin–orbit coupling or phonons, as the bare bands' conductivity masses, averaged over each edge's carriers at 300 K", "program": "The DFT code and BoltzTraP2 26.3.1", "known_error": "We have no test on magnets or on bands as narrow as its holes', whose masses depend strongly on the functional, and whose real carriers often hop as small polarons."}, "notes": ["A carrier's mass is the harmonic mean over directions.", "The distance to the next band is the least at one k-point, among the states within 0.1 eV of the edge.", "A density-of-states mass is that of one band with both spins which would hold as many carriers.", "The moments are held in their order, which a real crystal may have lost at 300 K. Another order, even of nearly the same energy, can halve or double a heavy mass.", "Values are capped at 50 mₑ. A heavier mass is only rough, and the interpolation's noise can make it far too light.", "Coordinates of k are in the reciprocal axes of the conventional cell.", "The remaining notes are on the crystal's structure and ground state.", "With spin–orbit coupling a gap in r²SCAN is usually too narrow, so it needn't be nearer the real one than the gap without.", "The magnetic orders were compared without spin–orbit coupling, which is strong on Os, and can change which is lowest.", "r²SCAN can choose the wrong magnetic order, or give one to a crystal that really has none."], "caution": "Some of these results are doubtful; see the notes after them.", "values": {"electron_mass_mₑ": 1.9, "electron_masses_by_direction_mₑ": {"along c": 1.0, "along b": 1.9, "normal to the bc plane": "over 50"}, "electron_density_of_states_mass_mₑ": 2.6, "effective_density_of_conduction_states_at_300_K_per_cm3": 1e+20, "conduction_bottom_at": "near k = (0.25, 0, −0.5)", "distance_to_the_next_conduction_band_of_its_spin_eV": 0.16, "distance_to_the_conduction_bottom_of_the_other_spin_eV": 0.11, "hole_mass_mₑ": 5.3, "hole_masses_by_direction_mₑ": {"at 14° from a": 4.3, "along b": 5.1, "at 14° from the normal to the ab plane": 6.9}, "hole_density_of_states_mass_mₑ": 4.6, "effective_density_of_valence_states_at_300_K_per_cm3": 2.5e+20, "valence_top_at": "near k = (0.04, 0.13, 0.46)", "distance_to_the_next_valence_band_of_its_spin_eV": 0.02, "distance_to_the_valence_top_of_the_other_spin_eV": 0.02}, "structure": {"cell": {"a": 12.402, "b": 7.166, "c": 12.416, "beta": 109.02}, "sites": [["Rb", "4c", 0.1857, 0, 0.062], ["Rb", "4c", 0.1875, 0.5151, 0.5677], ["Ti", "4c", 0.2446, 0.9948, 0.7385], ["Os", "2a", 0, 0.4969, 0], ["Os", "2b", 0, 0.0028, 0.5], ["Os", "4c", 0.0003, 0.7537, 0.2497], ["Os", "4c", 0.0047, 0.253, 0.7514], ["O", "4c", 0.0222, 0.8023, 0.405], ["O", "4c", 0.0243, 0.1877, 0.4039], ["O", "4c", 0.0314, 0.0054, 0.2173], ["O", "4c", 0.0311, 0.4996, 0.7161], ["O", "4c", 0.0317, 0.3005, 0.9134], ["O", "4c", 0.0352, 0.6883, 0.9049], ["O", "4c", 0.1456, 0.5157, 0.0892], ["O", "4c", 0.1501, 0.3121, 0.276], ["O", "4c", 0.1528, 0.698, 0.2764], ["O", "4c", 0.1573, 0.1921, 0.7893], ["O", "4c", 0.1578, 0.8157, 0.7857], ["O", "4c", 0.1616, 0, 0.5866]], "relaxed_in": "r²SCAN", "starting_structure": "a calculated one from the Alexandria database"}, "ground_state": {"method": "r²SCAN", "program": "dft", "energy_above_hull_meV_per_atom": 29, "magnetic_order": "ferrimagnetic"}, "notes_on_the_results": {"notes": ["Spin–orbit coupling, which is left out, takes much of r²SCAN's gap, so the real masses may be far from these, and even several times lighter.", "Electrons, whose edge lies at a point near k = (0.25, 0, −0.5): 1.00 mₑ along c, 1.88 along b and 62 normal to the bc plane, with a harmonic mean of 1.94. Their density-of-states mass, that of one band with both spins which would hold as many carriers as all their valleys do, is 2.57 mₑ. At the edge's own wavevector, the next band of its spin lies 0.35 eV higher. Among the states within 0.1 eV of the edge, that vertical distance falls to about 0.16 eV. The other spin's edge lies about 0.11 eV higher.", "HSE06 puts the conduction bottom at zone-boundary point k = (0, 0, 0.5), so the electrons' masses may differ from these.", "HSE06 puts the valence top at zone-boundary point k = (0, 0, 0.5), so the holes' masses may differ from these.", "The gap of these bands, 0.11 eV, is well under HSE06's, 0.87, but HSE06 can overstate the gaps of such compounds, so either may be the nearer.", "The real crystal may be a metal, without these band edges.", "The remaining notes are on the crystal's structure and ground state.", "The crystal's relaxation began in space group R-3m with 18 atoms in the primitive cell, and didn't keep that symmetry.", "Against the structure on which the magnetic orders were first compared, the lowest one's relaxation shifts atoms by up to 0.15 Å.", "Without a U, the gap in r²SCAN of a compound with moments on an open d shell can be several times too narrow."]}, "run_times": {"this_property": ["r²SCAN single point with band energies, 6 runs (36 atoms, 81 k-points, spin-polarised): from 57 s (bands at 2 k-points) to 8.6 min (bands at 320 k-points) on 16 vCPUs, summing to 30 min.", "BoltzTraP2, band interpolation and Boltzmann transport (36 atoms, 18 bands, 482 irreducible k-points): 6 s on 4 vCPUs (Intel Xeon).", "Together these used 8.1 vCPU-hours."]}}